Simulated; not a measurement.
{"formula": "YCo4Si", "space_group": "Cmmm", "property": "magnetic ground state among collinear orders", "method": {"name": "r²SCAN", "program": "dft", "known_error": "On metals of V to Ni other than oxides and halides in our tests, it told rightly whether a magnet has a net moment or is an antiferromagnet in 82 of 96, made strong magnets' net moments 14% too large on average, and gave moments to 13 of 22 that have no magnetic order. Its competing phases and elements may have used any of our builds. Put on one zero, their energies agreed within 0.13 meV per atom in nine of ten, but about one magnetic run in fifty ended in another state."}, "notes": ["The moments are spins alone, and a site's is that within a sphere whose radius is about 0.4 of its atom's shortest bond.", "A label such as Co1 counts that element's sites, in the structure's order.", "r²SCAN puts the magnetic metals Cr, Fe and Co too low in energy beside many of their compounds, so one that has been made can seem unstable, most of all where that element is among its competing phases.", "Plain r²SCAN's moments in the antiferromagnetic metals that we tested were about right where the measured ones are large, but 1 to 2 μB too high where those are about 2 μB or less. Plain r²SCAN also gives moments, small or large, to many metals that have no magnetic order."], "caution": "Some of these results are doubtful; see the notes after them.", "values": {"magnetic_order": "antiferromagnetic", "kind_of_order_is_decided_in_this_method": true, "net_moment_μB_per_formula_unit": 0.0, "site_moments_μB": {"Co1": [1.85, -1.85], "Co2": [1.74, -1.74]}, "list_of_orders": [{"order": "parallel spins", "energy_meV_per_magnetic_atom": 0}, {"order": "the ground state's order (spins opposed in none of the Co1–Co2 pairs at 2.44 Å, all of the Co2–Co2 pairs at 2.80 Å and none at 2.88 Å)", "energy_meV_per_magnetic_atom": 14.3}, {"order": "spins opposed in half of the Co1–Co2 pairs at 2.44 Å, none of the Co2–Co2 pairs at 2.80 Å and none at 2.88 Å", "energy_meV_per_magnetic_atom": 89}, {"order": "spins opposed in all of the Co1–Co2 pairs at 2.44 Å, none of the Co2–Co2 pairs at 2.80 Å and none at 2.88 Å (0.7 to 1.4 μB on Co)", "energy_meV_per_magnetic_atom": 194}]}, "measured": ["Measured on YCo4Si (alloy, P6/mmm): saturation moment per atom 0.4491 μB (5 K, SQUID saturation magnetisation).", "Measured on YCo4Si (hexagonal CaCu5-type, P6/mmm): saturation moment per atom 0.4483 μB (powder, 5 K, SQUID magnetisation)."], "structure": {"cell": {"a": 4.906, "b": 8.649, "c": 3.942}, "sites": [["Y", "2a", 0, 0, 0], ["Co", "4f", 0.25, 0.25, 0.5], ["Co", "4i", 0, 0.3222, 0], ["Si", "2c", 0.5, 0, 0.5]], "relaxed_in": "r²SCAN", "starting_structure": "a guess, made by putting other elements into another crystal's structure, and relaxing or resizing it with learned potentials"}, "ground_state": {"method": "r²SCAN", "program": "dft", "energy_above_hull_meV_per_atom": 83}, "notes_on_the_results": {"notes": ["By their coarse meshes of k-points, the list's energies can be several meV off.", "Spins are parallel out to 2.75 Å, and opposed in all of the Co2–Co2 pairs at 3.08 Å and in none of the Co1–Co1 pairs at 3.94 Å.", "This is the lowest state found from 16 collinear starts. The list's distances and energies, per Co, are from rougher runs with fewer k-points, on the structure relaxed from parallel spins. With the two compared states relaxed and with the full k-points, this state lies 6.2 meV per Co below parallel spins. The list leaves out further states, from +94 up.", "This order ends lower than in the list, after a relaxation that shifts atoms by up to 0.14 Å."]}}